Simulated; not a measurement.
{"formula": "Ru2OBr8", "space_group": "C2/m", "property": "refractive index and optical absorption", "method": {"name": "r²SCAN+rVV10 by independent particles, moved to HSE06's gap, without excitons, local fields, phonons or spin–orbit coupling", "program": "dft", "known_error": "In our tests on 54 crystals with direct gaps over 1.2 eV, it missed the refractive index measured below the gap by 3% on average, while Abbe numbers were about a quarter too high, and absorption near the edge was often only half the measured."}, "notes": ["Local fields would lower the index and the absorption most for light polarised perpendicular to its chains.", "The onsets share the error of HSE06's gap. In our tests on 13 compounds of Ru, Rh or Os without moments, to which it gave under 2.3 eV, HSE06's gap was always wider than the measured one, by 0.35 eV on average.", "Coordinates of k are in the reciprocal axes of the conventional cell."], "caution": "Some of these results are doubtful; see the notes after them.", "structure": {"cell": {"a": 16.621, "b": 9.775, "c": 3.738, "beta": 101.8}, "sites": [["Ru", "4i", 0.1099, 0, 0.0821], ["O", "2a", 0, 0, 0], ["Br", "4i", 0.259, 0, 0.2338], ["Br", "4i", 0.4306, 0, 0.0128], ["Br", "8j", 0.1149, 0.1752, 0.5876]], "relaxed_in": "r²SCAN+rVV10", "starting_structure": "a calculated one from the Alexandria database"}, "values": {"refractive_index_at_long_wavelengths": 3.24, "electronic_permittivity": 11.7, "refractive_index_at_589_nm": 2.39, "refractive_index_at_589_nm_by_polarisation": {"nearly perpendicular to the bc plane": 1.34, "along b": 2.85, "at 3° from c": 2.98}, "birefringence_at_long_wavelengths": 2.465, "birefringence_at_589_nm": 1.638, "abbe_number": null, "onset_of_direct_absorption_at_1_per_μm_eV": 1.01, "onset_above_band_gap_eV": 0.21, "onset_of_direct_absorption_at_10_per_μm_eV": 1.08, "direct_absorption_at_589_nm_per_μm": 28, "efficiency_of_an_ideal_solar_cell_0.5_μm_thick_by_direct_absorption_percent": 22.7}, "ground_state": {"method": "r²SCAN+rVV10", "program": "dft", "energy_above_hull_meV_per_atom": 34, "magnetic_order": "none"}, "notes_on_the_results": {"notes": ["Every transition is moved up by 0.35 eV, which makes the least direct gap 0.90 eV, as in HSE06. The band gap in HSE06 is 0.80 eV, and without phonons nothing is absorbed between the two.", "The transition across r²SCAN+rVV10's least direct gap, at the zone-boundary point k = (1, 0, 0), is forbidden or nearly so: its Kane energy 2|p|²/m is under 0.01 eV. The first transition at that point whose mean Kane energy is 1 eV or more lies 2.01 eV higher.", "Some polarisation reaches 1 per μm at 0.99 eV, and at 1.17 eV all of them do, a spread of 0.18 eV. The first polarisation lies perpendicular to the bc plane and the last along c, 89° apart.", "Up to 8 eV, the mean ε₂, smoothed by 0.1 eV, has peaks of 16 at 1.5 eV, 5.3 at 3.1 eV, 6.5 at 4.4 eV and 3.1 at 6.3 eV.", "Light of 589 nm lies above the direct gap, so the index there is the real part of a complex one, which we haven't tested and which can change fast with the wavelength. The mean index doesn't rise from 656 nm to 486, where it is 2.43 and 2.03, so it has no Abbe number.", "The mean indices, the absorption, its onsets and the efficiency are from n and k averaged over the three principal polarisations, whose permittivities are the eigenvalues of the complex tensor. The electronic permittivity is the mean of those eigenvalues in the static limit, and so needn't be the mean index squared. At 589 nm the three polarisations have indices of 1.34, 2.85 and 2.97, and coefficients 4πk/λ of 65, 12 and 7.3 per μm. The onsets that are given for single polarisations are for linear ones, which needn't be these. Where the polarisations differ much, a real film or powder can be far from their mean, depending on its grains' size and orientation. Strong transitions at lower photon energies push at least one polarisation's ε₁ near or below zero there. Local fields and those transitions' lifetimes would move and weaken that resonance, so the values at this wavelength are only rough.", "Sunlight (AM1.5G) offers 54.7 mA/cm² above the band gap of 0.80 eV, of which a film 500 nm thick on a mirror, with no reflection at its front, absorbs 48.2 by direct transitions. With only the radiative loss of a perfect absorber with that gap, a film's efficiency would be 22.7%.", "Spin–orbit coupling, which is left out, narrows the band gap by 0.05 eV, and may move the onsets by as much.", "The remaining notes are on the crystal's structure and ground state.", "In r²SCAN+rVV10, a gap as narrow as this crystal's is often half the real one, or less."]}, "run_times": {"this_property": ["HSE06 single point with band energies (11 atoms, 63 k-points, bands at 12 k-points): 57 s on 16 vCPUs (Intel Xeon).", "HSE06 single point (11 atoms, 63 k-points): 24 s on 16 vCPUs (Intel Xeon).", "r²SCAN+rVV10 single point with independent-particle optics (11 atoms, 120 k-points, 60-point k-mesh for the optics, 111 bands, k·p interpolation between the k-points): 34 s on 16 vCPUs (Intel Xeon).", "r²SCAN+rVV10 single point with independent-particle optics (11 atoms, 120 k-points, 1 k-point for the optics, 28 empty bands): 11 s on 16 vCPUs (Intel Xeon).", "Together these used 34 vCPU-minutes."]}}